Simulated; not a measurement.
{"formula": "CaNiZn11", "space_group": "C2/m", "property": "orbital make-up of the electronic states", "method": {"name": "r²SCAN, with Löwdin's projections of the states", "program": "our DFT code", "known_error": "In our tests on 61 crystals, our DFT code and VASP agreed within 0.05 eV on a centre and 1 point on a share nine times in ten, but another choice of orbitals often changes a share by 10 to 60% of itself, and typically moves a centre by 0.1 eV, or by 0.3 for an early metal's d and 0.7 for a metal's p."}, "notes": ["Our DFT code projects the states on free atoms' orbitals, made orthogonal by Löwdin's method, and our own script averages over energy, so counts and shares are approximate.", "A shell's centre is the mean energy of the middle 80% of its filled states, over all its element's atoms, and its marks are the means around their 10% and 90% points. Its count includes its share of the bonds, so a formally empty shell has one too.", "In our tests against measurement (in arXiv:1505.05245 and arXiv:2007.11150), r²SCAN put the d states of Zn and Cd 1.6 to 3.2 eV too high.", "Energies are from the Fermi level, and states are counted down to −12 eV, or −17 for Zn 3d. A shell may have gaps between its marks, so its centre is a mean and needn't be a level. Weight in a distant band can pull a mark far out, and the centre too.", "Densities of states are of both spins, and are converged to about 5%, except beside narrow peaks and in dips. Those at the Fermi level are averaged over about 0.1 eV, so beside a steep edge they take in its tail.", "The empty d shell of Ca is projected on for the shares, and not for the counts.", "The d shell of Ca is wide enough to take in part of the neighbours' states, so its weight at the Fermi level can be too high."], "caution": "Some of these results are doubtful; see the notes after them.", "structure": {"cell": {"a": 5.014, "b": 12.454, "c": 6.689, "beta": 111.88}, "sites": [["Ca", "2a", 0, 0, 0], ["Ni", "2d", 0, 0.5, 0.5], ["Zn", "2c", 0, 0, 0.5], ["Zn", "4e", 0.25, 0.25, 0], ["Zn", "8j", 0.1045, 0.3913, 0.2239], ["Zn", "8j", 0.1954, 0.1726, 0.3591]], "relaxed_in": "r²SCAN", "starting_structure": "a calculated one from the Alexandria database"}, "values": {"filled_shells": {"Ni 3d": {"electrons_per_atom": 9.1, "centre_eV": -1.85, "lower_mark_eV": -3.0, "upper_mark_eV": -0.9}, "Zn 3d": {"electrons_per_atom": 10.0, "centre_eV": -7.7, "lower_mark_eV": -8.4, "upper_mark_eV": -7.1}}, "states_at_the_fermi_level_per_eV_per_atom": 0.36, "mean_states_per_eV_per_atom_in_ranges_from_the_fermi_level": {"−1.5 to 0 eV": 0.42, "−0.3 to 0 eV": 0.39, "0 to 0.3 eV": 0.36, "0 to 1.5 eV": 0.25}, "shares_at_the_fermi_level_percent": {"Ca 3d": 18, "Ni 3d": 14, "Zn 3d": 2, "the rest": 67}, "states_at_the_fermi_level_per_eV_per_atom_of_its_element": {"Ca 3d": 0.81, "Ni 3d": 0.63, "Zn 3d": 0.009}}, "ground_state": {"method": "r²SCAN", "program": "our DFT code", "energy_above_hull_meV_per_atom": 38, "magnetic_order": "none"}, "notes_on_the_results": {"notes": ["Within 1.5 eV of the Fermi level the density of states, per eV and atom and averaged over about 0.1 eV, is highest (0.54) at −1.35 eV. Within 1.5 eV of the Fermi level it is lowest (0.20) at the upper end of that range.", "The rest of the states lies in shells that aren't named, such as most elements' outer s, or in no orbital, as between the atoms. At the Fermi level it is so large that the named shells are a poor description. Most metals' empty p shells aren't projected on, so their neighbours' counts and shares take in part of that weight."]}, "run_times": {"this_property": ["Our DFT code, r²SCAN single point with density of states, 2 runs (13 atoms, 384 k-points, 2,475-point k-mesh for the density of states): 59 to 66 s each on 16 vCPUs (AMD EPYC).", "Of these, the runs added for the analysis of the shells (methods run: r²SCAN) used 18 vCPU-minutes.", "Of these, the runs added for the analysis of the Fermi level (methods run: r²SCAN) used 16 vCPU-minutes.", "A calculation may also rest on runs that weren't added for it."]}}